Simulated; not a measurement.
{"formula": "C11H9Br3Cu2N2O2", "space_group": "P-1", "property": "Bader charges", "method": {"name": "r²SCAN+rVV10, with Bader's analysis of the density", "program": "our DFT code", "known_error": "In our tests on over 100 crystals, our DFT code's and VASP's mean charges of an element differed by 0.01 e in the median, and by about 0.3 e at most, in perchlorates, where our DFT code's match a calculation with all the electrons."}, "notes": ["Sites are numbered by element in the order of the structure's list, and are given only where an element's atoms differ by 0.05 e or more.", "A Bader charge is not an oxidation state: in a salt it's usually smaller, and in an alloy it also counts how the atoms share the space.", "Our own script averages the atoms' charges, and gives any maximum of the density on a bond between two like atoms of a non-metal or metalloid to those atoms.", "The remaining notes are on the crystal's structure and ground state.", "r²SCAN binds monovalent Cu in oxides too weakly against divalent Cu and the metal, by about 0.1 eV for each Cu atom in our test against measurement. So it makes Cu₂O unstable against CuO and Cu, though the real one is stable. r²SCAN binds monovalent Cu in halides too weakly against divalent Cu and the metal, by 0.3 to 0.5 eV for each Cu atom in our tests against measurement. So it makes the real CuCl, CuBr and CuI unstable, and halides with less Cu too stable.", "Without a U, the gap in r²SCAN+rVV10 of a compound with moments on an open d shell can be several times too narrow.", "r²SCAN+rVV10 can choose the wrong magnetic order, or give one to a crystal that really has none."], "caution": "The crystal's structure or ground state is in some doubt; see the notes after the results.", "structure": {"cell": {"a": 8.773, "b": 9.596, "c": 10.014, "alpha": 73.37, "beta": 70.52, "gamma": 63.53}, "sites": [["N", "2i", 0.0791, 0.2625, 0.3442], ["N", "2i", 0.3821, 0.8765, 0.867], ["H", "2i", 0.0708, 0.2911, 0.68], ["H", "2i", 0.0824, 0.7335, 0.0807], ["H", "2i", 0.1749, 0.6998, 0.6413], ["H", "2i", 0.1761, 0.9546, 0.0389], ["H", "2i", 0.2395, 0.532, 0.3119], ["H", "2i", 0.2522, 0.5269, 0.921], ["H", "2i", 0.2849, 0.4074, 0.6564], ["H", "2i", 0.4961, 0.5625, 0.7175], ["H", "2i", 0.5023, 0.1293, 0.4976], ["Cu", "2i", 0.1729, 0.0315, 0.3589], ["Cu", "2i", 0.4657, 0.0481, 0.8206], ["C", "2i", 0.0283, 0.4168, 0.6758], ["C", "2i", 0.0888, 0.6421, 0.6527], ["C", "2i", 0.1477, 0.4808, 0.6621], ["C", "2i", 0.1456, 0.4839, 0.3205], ["C", "2i", 0.1957, 0.3227, 0.3318], ["C", "2i", 0.1953, 0.7386, 0.9957], ["C", "2i", 0.2454, 0.8628, 0.9726], ["C", "2i", 0.2883, 0.6258, 0.906], ["C", "2i", 0.3796, 0.2009, 0.3443], ["C", "2i", 0.4268, 0.6434, 0.7941], ["C", "2i", 0.472, 0.7695, 0.7782], ["O", "2i", 0.3904, 0.0499, 0.3488], ["O", "2i", 0.3951, 0.2142, 0.4751], ["Br", "2i", 0.0746, 0.9995, 0.6582], ["Br", "2i", 0.2665, 0.1968, 0.0018], ["Br", "2i", 0.3799, 0.7719, 0.2956]], "relaxed_in": "r²SCAN+rVV10", "starting_structure": "a measured one from the Crystallography Open Database"}, "values": {"mean_charges_e": {"N": -1.32, "H": 0.16, "Cu": 0.98, "C": 0.29, "O": -1.14, "Br": -0.54}, "charges_of_unlike_sites_e": {"H1": 0.11, "H2": 0.09, "H3": 0.11, "H4": 0.12, "H5": 0.08, "H6": 0.1, "H7": 0.11, "H8": 0.08, "H9": 0.61, "C1": -0.02, "C2": 0.51, "C3": 0.0, "C4": 0.0, "C5": 0.53, "C6": 0.01, "C7": 0.52, "C8": -0.02, "C9": 1.13, "C10": 0.0, "C11": 0.52, "Br1": -0.56, "Br2": -0.56, "Br3": -0.49}, "mean_basin_volumes_Å3": {"N": 12.4, "H": 5.7, "Cu": 12.2, "C": 10.0, "O": 13.8, "Br": 36.0}}, "ground_state": {"method": "r²SCAN+rVV10", "program": "our DFT code", "energy_above_hull_meV_per_atom": 237, "magnetic_order": "ferromagnetic", "kind_of_order_is_decided_in_this_method": false}, "notes_on_the_results": {"notes": ["The remaining notes are on the crystal's structure and ground state.", "The magnetic order is undecided, since the lowest states are too close to rank with confidence.", "The gap depends on the order: in r²SCAN+rVV10 and on the same k-points, another state, with opposed spins and no net moment, has a gap that is 0.11 eV wider."]}, "run_times": {"this_property": ["Our DFT code, r²SCAN+rVV10 single point with Bader charges (58 atoms, 80 k-points, spin-polarised): 4.0 min on 16 vCPUs (Intel Xeon)."]}}